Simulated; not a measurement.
{"formula": "Ga3O3N", "space_group": "P-6", "property": "effective masses", "method": {"name": "r²SCAN without spin–orbit coupling or phonons, as the bare bands' conductivity masses, averaged over each edge's carriers at 300 K", "program": "The DFT code and BoltzTraP2 26.3.1", "known_error": "We have no test on bands as narrow as its holes', whose masses depend strongly on the functional, and whose real carriers often hop as small polarons, while in our tests the electrons' masses of 12 semiconductors were 8% off HSE06's."}, "notes": ["A carrier's mass is the harmonic mean over directions.", "The distance to the next band is the least at one k-point, among the states within 0.1 eV of the edge.", "Values are capped at 50 mₑ. A heavier mass is only rough, and the interpolation's noise can make it far too light.", "The remaining notes are on the crystal's structure and ground state.", "The gap in r²SCAN is typically 20 to 30% too narrow, by our tests."], "caution": "The crystal's structure or ground state is in some doubt; see the notes after the results.", "values": {"electron_mass_mₑ": 0.27, "electron_masses_by_direction_mₑ": {"in the ab plane": 0.27, "along c": 0.25}, "electron_density_of_states_mass_mₑ": 0.26, "effective_density_of_conduction_states_at_300_K_per_cm3": 3.3e+18, "conduction_bottom_at": "Γ", "distance_to_the_next_conduction_band_eV": 2.53, "hole_mass_mₑ": 4.8, "hole_masses_by_direction_mₑ": {"in the ab plane": "over 50", "along c": 1.6}, "hole_density_of_states_mass_mₑ": 7.3, "effective_density_of_valence_states_at_300_K_per_cm3": 4.9e+20, "valence_top_at": "Γ", "distance_to_the_next_valence_band_eV": 0.31}, "structure": {"cell": {"a": 8.145, "c": 6.294}, "sites": [["Ga", "3j", 0.2621, 0.0998, 0], ["Ga", "3k", 0.2551, 0.0966, 0.5], ["Ga", "6l", 0.0709, 0.5721, 0.244], ["O", "1a", 0, 0, 0], ["O", "2h", "1/3", "2/3", 0.2698], ["O", "3k", 0.3784, 0.3653, 0.5], ["O", "6l", 0.3347, 0.027, 0.253], ["N", "1b", 0, 0, 0.5], ["N", "3j", 0.0036, 0.6452, 0]], "relaxed_in": "r²SCAN", "starting_structure": "a calculated one from the Alexandria database"}, "ground_state": {"method": "r²SCAN", "program": "dft", "energy_above_hull_meV_per_atom": 72, "magnetic_order": "none"}, "notes_on_the_results": {"notes": ["Holes, whose edge lies at Γ: 120 mₑ in the ab plane and 1.64 along c, with a harmonic mean of 4.80. Their density-of-states mass, with all bands and valleys, is 7.28 mₑ. At the edge's own wavevector, the next band lies 0.40 eV lower. Among the states within 0.1 eV of the edge, that vertical distance falls to about 0.31 eV.", "The remaining notes are on the crystal's structure and ground state.", "Another structure of this formula, one from the Materials Project in space group R-3m, lies 23 meV per atom below the crystal."]}, "run_times": {"this_property": ["r²SCAN single point with band energies, 5 runs (28 atoms, 36 k-points): from 11 s (bands at 20 k-points) to 79 s (bands at 320 k-points) on 16 vCPUs (AMD EPYC), summing to 3.3 min.", "r²SCAN single point with band energies (28 atoms, 36 k-points, bands at 15 k-points): 25 s on 4 vCPUs (AMD EPYC).", "BoltzTraP2, band interpolation and Boltzmann transport (28 atoms, 4 bands, 109 irreducible k-points): 10 s on 4 vCPUs (AMD EPYC).", "Together these used 55 vCPU-minutes."]}}